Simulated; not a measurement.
{"formula": "BaPtGe3", "space_group": "I4mm", "property": "electric field gradients and quadrupole couplings", "method": {"name": "r²SCAN", "program": "dft", "known_error": "In our tests on 74 crystals, 83 quadrupole couplings of various elements lay typically 10% from the measured ones, and within 25% four times in five, though small ones can be far off."}, "notes": ["The gradients are for atoms at rest. Vzz is the tensor's principal value of largest size. A coupling is the size of eQVzz/h, for the isotope's tabulated quadrupole moment Q (Stone, IAEA, INDC(NDS)-0833, 2021). A site's number counts its element's sites in the structure's order.", "Spin–orbit coupling is left out, which can move the gradients at and beside Pt. In our tests it moved some heavy elements' by next to nothing, and Bi's in Bi₂Se₃ by over half."], "caution": "Some of these results are doubtful; see the notes after them.", "values": {"sites": {"Ba": {"Vzz_1e21_V_per_m2": 2.18, "asymmetry": 0.0, "Vzz_axis": "along c (towards a neighbouring Pt)", "isotope": "137Ba", "quadrupole_coupling_size_MHz": 12.4, "highest_NQR_line_MHz": 6.21}, "Pt": {"Vzz_1e21_V_per_m2": null}, "Ge1": {"Vzz_1e21_V_per_m2": -6.22, "asymmetry": 0.0, "isotope": "73Ge", "quadrupole_coupling_size_MHz": 29.5, "highest_NQR_line_MHz": 4.92}, "Ge2": {"Vzz_1e21_V_per_m2": 11.7, "asymmetry": 0.33, "isotope": "73Ge", "quadrupole_coupling_size_MHz": 55.7, "highest_NQR_line_MHz": 9.2}}}, "structure": {"cell": {"a": 4.588, "c": 10.291}, "sites": [["Ba", "2a", 0, 0, 0], ["Pt", "2a", 0, 0, 0.3507], ["Ge", "2a", 0, 0, 0.5993], ["Ge", "4b", 0, 0.5, 0.2453]], "relaxed_in": "r²SCAN", "starting_structure": "a measured one from the Crystallography Open Database"}, "ground_state": {"method": "r²SCAN", "program": "dft", "energy_above_hull_meV_per_atom": 0, "magnetic_order": "none"}, "notes_on_the_results": {"notes": ["In 10²¹ V/m², Vzz comes out as −5.81 (asymmetry 0.00) at Pt. That isn't given as a value, since it's what is left of large parts that cancel, on which our codes have disagreed.", "At Ge1 and Ge2, a coarser mesh of k-points may change the gradient by up to a quarter, or by 0.04 × 10²¹ V/m² where it is small."]}, "run_times": {"this_property": ["r²SCAN single point with electric field gradients, 2 runs (5 atoms): 32 s (2,025 k-points) and 49 s (3,888 k-points) on 4 vCPUs (Intel Xeon)."]}}